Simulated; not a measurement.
{"formula": "LaPS", "space_group": "Pnma", "property": "Seebeck coefficient against doping and temperature", "of": {"carriers": "holes"}, "method": {"name": "Boltzmann equation at a constant relaxation time, on HSE06's bands with spin–orbit coupling, as our own script fitted them to its levels and r²SCAN's", "program": "The DFT code and BoltzTraP2 26.3.1", "known_error": "In our tests on 16 doped crystals with gaps under 1 eV in r²SCAN, it missed 66 measured coefficients by 20 μV/K in the median, and nine in ten by under 70. Our checks add no k-points between the lines that a note describes, so a value can occasionally be off by several times what they show, above all where many bands cross near an edge, as in a supercell."}, "notes": ["Each mass is that of one parabolic band with as many holes and the same conductivity or Seebeck coefficient. Those are of the holes alone, and count the undoped crystal's own among them.", "The values without an axis are for grains of all orientations side by side.", "While one sign of carrier conducts, the coefficient depends on how the relaxation time changes with energy, and not on its length. The second set of values has scattering in proportion to the density of states, which in doped crystals missed measurements by more, nearly always falling short, and sometimes had the wrong sign.", "The highest power factor is sought among the dopings of 10¹⁷ to 10²¹ per cm³ that give the coefficient the carriers' own sign, and leave the Fermi level within 0.5 eV of the gap.", "Doping only moves the Fermi level in the static crystal's bands, which is crude at 10²¹ per cm³. Phonon drag and polarons are left out, and whether the crystal can be so doped or so heated isn't calculated."], "caution": "Some of these results are doubtful; see the notes after them.", "values": {"net_doping_per_cm3": [1e+18, 1e+19, 1e+20, 1e+21], "seebeck_coefficient_microvolt_per_K": {"300 K": [640, 442, 245, 72], "600 K": [658, 510, 313, 124], "900 K": [-240, 427, 347, 152]}, "seebeck_coefficient_with_scattering_by_density_of_states_microvolt_per_K": {"300 K": [622, 424, 231, 69], "600 K": [-6, 488, 304, 120], "900 K": [-446, -258, 317, 149]}, "seebeck_coefficient_by_axis_microvolt_per_K": {"a": {"300 K": [641, 443, 246, 66], "600 K": [673, 502, 304, 110], "900 K": [-118, 459, 332, 133]}, "b": {"300 K": [645, 447, 252, 91], "600 K": [669, 535, 338, 155], "900 K": [-255, 445, 380, 185]}, "c": {"300 K": [620, 422, 225, null], "600 K": [null, null, null, null], "900 K": [-431, null, null, null]}}, "conductivity_over_relaxation_time_1e18_per_ohm_m_s": {"300 K": [0.012, 0.12, 1.1, 10], "600 K": [0.011, 0.11, 1.1, 10], "900 K": [0.083, 0.12, 1.0, 10]}, "conductivity_over_relaxation_time_by_axis_1e18_per_ohm_m_s": {"a": {"300 K": [0.022, 0.22, 2.2, 20], "600 K": [0.021, 0.2, 2.0, 19], "900 K": [0.1, 0.2, 1.9, 17]}, "b": {"300 K": [0.0089, 0.089, 0.88, 9.0], "600 K": [0.0098, 0.094, 0.94, 10], "900 K": [0.089, 0.12, 1.0, 11]}, "c": {"300 K": [0.0032, 0.032, 0.31, null], "600 K": [null, null, null, null], "900 K": [0.058, null, null, null]}}, "undoped_seebeck_coefficient_microvolt_per_K": {"600 K": -488, "900 K": -340}, "undoped_seebeck_coefficient_with_scattering_by_density_of_states_microvolt_per_K": {"600 K": -620, "900 K": -420}, "undoped_seebeck_coefficient_by_axis_microvolt_per_K": {"a": {"600 K": -364, "900 K": -265}, "b": {"600 K": -521, "900 K": -350}, "c": {"600 K": -620, "900 K": -438}}, "undoped_conductivity_over_relaxation_time_1e18_per_ohm_m_s": {"600 K": 0.006, "900 K": 0.11}, "undoped_conductivity_over_relaxation_time_by_axis_1e18_per_ohm_m_s": {"a": {"600 K": 0.0069, "900 K": 0.12}, "b": {"600 K": 0.0065, "900 K": 0.12}, "c": {"600 K": 0.0048, "900 K": 0.083}}, "undoped_carriers_of_each_sign_per_cm3": {"600 K": 6.5e+16, "900 K": 1.2e+18}, "fermi_level_below_the_valence_band_top_eV": {"300 K": [-0.13, -0.07, -0.01, 0.11], "600 K": [-0.31, -0.2, -0.07, 0.1], "900 K": [-0.46, -0.33, -0.15, 0.08]}, "conductivity_mass_in_electron_masses": {"300 K": [2.4, 2.4, 2.5, 2.7], "600 K": [2.6, 2.6, 2.6, 2.7], "900 K": [2.7, 2.7, 2.7, 2.8]}, "seebeck_mass_in_electron_masses": {"300 K": [3.1, 3.1, 3.0, 2.5], "600 K": [2.7, 2.7, 2.6, 2.4], "900 K": [2.3, 2.3, 2.3, 2.1]}, "highest_power_factor_over_relaxation_time_1e10_W_per_m_K2_s": {"300 K": 8.0, "600 K": 17, "900 K": 24}, "doping_at_that_power_factor_per_cm3": {"300 K": 3e+20, "600 K": 6e+20, "900 K": 8e+20}, "seebeck_coefficient_at_that_power_factor_microvolt_per_K": {"300 K": 166, "600 K": 162, "900 K": 172}, "gap_of_these_bands_eV": 0.73}, "structure": {"cell": {"a": 5.737, "b": 5.636, "c": 17.342}, "sites": [["La", "4c", 0.0163, 0.25, 0.1374], ["La", "4c", 0.483, 0.25, 0.8504], ["P", "8d", 0.1879, 0.0497, 0.503], ["S", "4c", 0.0144, 0.25, 0.311], ["S", "4c", 0.4876, 0.25, 0.6801]], "relaxed_in": "r²SCAN", "starting_structure": "a calculated one from the Materials Project"}, "ground_state": {"method": "r²SCAN", "program": "dft", "energy_above_hull_meV_per_atom": 0, "magnetic_order": "none"}, "notes_on_the_results": {"notes": ["The bands are r²SCAN's, corrected by a fit to HSE06's own levels at 34 k-points. Near the edges the fit misses a point that is left out of it by about 4 meV, on average.", "The bands have a gap of 0.73 eV, against a gap of 0.49 eV in r²SCAN with spin–orbit coupling. HSE06 was made self-consistent on a thin k-mesh, which can widen a narrow gap by about 0.05 eV. HSE06 places f bands only roughly, so these results would be unreliable if the narrow f bands of La lay near a band edge, which this calculation doesn't tell.", "The sums count the calculated bands' states within 1.2 eV of the band edges, with BoltzTraP2's limit on the Fermi function's argument (fd._FD_XMAX) set to 60. For the second set, our script finds the mean squared velocity at each energy in bins of 0.005 meV, on up to eight randomly shifted k-meshes.", "BoltzTraP2 interpolated the bands from 432 k-points that symmetry leaves distinct, and misses further points near the edges by about 1 meV. The crystal's lattice planes lie up to 17.3 Å apart, so each k-point near a band edge was put on a line of 16 across the zone, at right angles to those planes. As a check, the sums were repeated with lines of half as many, and with a Fourier series that is smoother from one line to the next, each time with other random shifts. That changes the given tables of Seebeck coefficients and conductivities by 4% or less, with a coefficient's size taken as at least 86 μV/K and at most 500. Any that it changes by over 5%, or doesn't give, is null, as is an axis's coefficient wherever its conductivity is. So is any mass or power factor that rests on one, or itself changes by over 10%, or whose best doping isn't settled.", "The undoped crystal's own electrons and holes change the coefficient by 10 μV/K or more up to 10¹⁸ per cm³ at 600 K and up to 10¹⁹ at 900 K, and the second set's often at heavier doping and lower temperature too. Those values, of which some even have their sign reversed, hang on the gap, and on giving electrons and holes the same relaxation time.", "The undoped values hang on the gap, and the coefficient above all on the assumption that electrons and holes have the same relaxation time. At 600 K they hold only for a perfect crystal, since a real one's defects can outnumber so few carriers. At 300 K so few carriers cross the gap that they aren't given.", "The remaining notes are on the crystal's structure and ground state.", "Learned potentials relaxed some other structures of this formula and put them higher, and DFT didn't calculate them, so one may still be lower.", "In r²SCAN, a gap as narrow as this crystal's is often half the real one, or less."]}, "run_times": {"this_property": ["r²SCAN+SOC single point with band energies, 10 runs (24 atoms, 32 k-points): from 28 s (bands at 4 k-points) to 6.1 min (bands at 82 k-points) on 16 vCPUs, summing to 27 min.", "Gaussian-process model of a hybrid's correction to the bands, 3 runs: 1 to 2 s each on 4 vCPUs (AMD EPYC), summing to 4 s.", "HSE06+SOC single point with band energies, 4 runs (24 atoms, 9 k-points, light settings): from 2.2 min (bands at 6 k-points) to 3.1 min (bands at 9 k-points) on 32 vCPUs, summing to 11 min.", "BoltzTraP2, band interpolation and Boltzmann transport, 3 runs (24 atoms, 10 bands): from 9 s (234 irreducible k-points) to 21 s (432 irreducible k-points) on 4 vCPUs (Intel Xeon), summing to 42 s.", "Together these used 13 vCPU-hours."]}}